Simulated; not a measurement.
{"formula": "MgCdS2", "space_group": "P-4m2", "property": "band gap under pressure", "method": {"name": "r²SCAN, from cells of slightly less and more volume with the shape and atoms relaxed, at 0 K", "program": "dft", "known_error": "In our tests of r²SCAN on nine mostly stiff crystals without moments, the gap's dE/d ln V was on average 1.0 eV from the measured one and its dE/dP 7 meV per GPa, though a soft crystal's error per GPa can be many times that."}, "notes": ["The remaining notes are on the crystal's structure and ground state.", "The gap in r²SCAN is typically 20 to 30% too narrow, by our tests."], "caution": "The crystal's structure or ground state is in some doubt; see the notes after the results.", "structure": {"cell": {"a": 4.086, "c": 5.744}, "sites": [["Mg", "1a", 0, 0, 0], ["Cd", "1c", 0.5, 0.5, 0.5], ["S", "2g", 0, 0.5, 0.2366]], "relaxed_in": "r²SCAN", "starting_structure": "a calculated one from the Alexandria database"}, "values": {"gap_slope_with_pressure_meV_per_GPa": 57.3, "gap_slope_with_log_volume_eV": -3.44, "least_direct_gap_slope_with_log_volume_eV": -3.44, "hydrostatic_bulk_modulus_GPa": 60.0}, "ground_state": {"method": "r²SCAN", "program": "dft", "energy_above_hull_meV_per_atom": 17, "band_gap_eV": 2.63, "magnetic_order": "none"}, "notes_on_the_results": {"notes": ["With 2% less and more volume (steps of 0.02 in ln V), and the shape and atoms relaxed, the pressure changes by +1.25 and −1.15 GPa, which is a bulk modulus of 60.0 GPa. Each 1% of volume changes a by 0.32% and c by 0.36%.", "The r²SCAN gap changes by +69 meV when squeezed and by −69 meV when stretched, so dE/d ln V is −3.44 eV and dE/dP is 57.3 meV per GPa.", "The gap stays direct, so the least direct gap has nearly the same slope.", "The remaining notes are on the crystal's structure and ground state.", "Learned potentials relaxed some other structures of this formula and put them higher, and DFT didn't calculate them, so one may still be lower."]}, "run_times": {"this_property": ["r²SCAN relaxation in a fixed cell, 5 runs (4 atoms, 392 k-points): from 7 s (1 step) to 19 s (2 steps) on 4 vCPUs (AMD EPYC), summing to 53 s.", "r²SCAN single point with band energies, 3 runs (4 atoms, 96 k-points, bands at 64 k-points): 4 to 5 s each on 4 vCPUs (AMD EPYC), summing to 13 s.", "Together these used 4.4 vCPU-minutes."]}}